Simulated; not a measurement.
{"material": "Hf0.5Zr0.5O2 with Ga on 6.25% of the cation sites and compensating vacancies on 1.56% of the O sites, as a (001) film at -2% biaxial strain", "series": ["Hf0.5Zr0.5O2 with 2 X on cation sites and 1 anion vacancy, in a cell of 32 formula units, as a (001) film at -2% strain: the element X changes", "Hf0.5Zr0.5O2 with 2 Ga on cation sites and 1 anion vacancy, in a cell of 32 formula units, as a (001) film: the strain changes", "Fluorite oxides with 2 Ga on cation sites and 1 anion vacancy, in a cell of 32 formula units, as a (001) film at -2% strain: the host changes", "Hf0.5Zr0.5O2 with 2n Ga on cation sites and n anion vacancies, in a cell of 32 formula units, as a (001) film at -2% strain: the number n changes"], "method": "Plane-wave PAW DFT in our DFT code, with static nuclei, in a neutral periodic cell of 32 formula units, Hf15Zr15Ga2O63. Structures were searched with the learned potential PET-MAD, which also proposed the steps, and relaxed on r²SCAN+rVV10's forces at the k-point (¼, ¼, ¼). Values in r²SCAN, PBEsol and LDA are each relaxed again in that functional, on its own lattice, and HSE06's are single points on the r²SCAN+rVV10 structures. Energies, gaps and charges are taken on four k-points that include Γ, after a search for lower electronic states, which also tries spin in the main method, and in the others if the gap is narrow. A gap is between the last filled and the first empty level there, a defect's included. The smooth cutoff is centred at 570 eV, or 510 eV in HSE06. The film is a bulk cell with no surfaces, whose plane is held at this strain from the same composition's stress-free polar phase (positive is tensile). It can stretch and shear out of that plane. The polar phase's long axis is a, its polar and spacer layers alternate along b, and its polar axis is c. Space groups are those of the pure oxides. The starting state was tested for a plateau by relaxing its atoms further, towards 0.001 eV/Å, and then its cell if they moved, and any fall of over 0.5 meV per formula unit was kept. The reversed states and any minimum on a route weren't tested so. The cations are in one fixed quasi-random arrangement. Coordinations are Hoppe's effective ones, with their weighted bond lengths. The dopants' and vacancies' sites aren't searched again in the reversed state, so it can differ in energy. Uniform reversal is a climbing elastic band on which the rows of anions along c are held in step, as is the ions' net shift along a and b. The atoms are otherwise free. A barrier is its top over the starting state. That top wasn't tested for a second unstable direction, so a lower way may lie beside it. The polarisation is half the charge that a reversal moves along c, by Berry phases. Those phases, and the images' and the reversed state's energies, are at (¼, ¼, ¼). The steepest slope is the field along c at which the band's own path would run downhill throughout. Nothing is relaxed in a field, so it only estimates the intrinsic coercive field. Real films switch by nuclei and moving walls, at lower fields. The free path holds no atoms, and its barrier depends on the cell's size. It was searched with PET-MAD, on which its way between the saddles rests. The other methods have only the saddle that is highest in the main one.", "known_errors": ["The checks against measurements give mean differences, for r²SCAN+rVV10 unless another method is named. Our marks were set beforehand. A value's is in brackets, and changes between compositions or stresses have to be within 50% of their size, with 80% going the right way.", "The polarisation by the tetragonal route, against spontaneous ones inferred from Y-doped HfO2 films: 12% off on 3 values (mark 20%). This met our marks.", "That polarisation, against √3 times the remanent one of (111) HfO2 films with Ce, Y or Zr: 2.1 times as large on 5 values (mark 20%); the changes are 46% off; 2 of 2 go the right way. This missed our marks. A remanent value counts only the part of a film that is polar and switches.", "The steepest slope of a uniform reversal's energy against its polarisation, on the route where it's least, against the coercive fields along c of (111) HfO2 films with Ce, Y or Zr: 7.7 times as large on 5 values (mark 50%). This missed our marks. Films switch by nuclei and moving walls.", "Barriers have no measured values. Other dopants weren't checked, nor the effects of vacancies or strain.", "VASP's r²SCAN+rVV10 differs by 4% on 22 barriers (of 74 meV per formula unit on average).", "In undoped crystals, on 24 barriers (of 106 meV per formula unit on average), the differences from the RPA are 5% for r²SCAN+rVV10, 7% for r²SCAN, 5% for PBEsol, 9% for LDA and 12% for HSE06.", "The free path is searched twice, the second time harder, and the lower sound one is kept. ", "Our DFT code warns that the Berry phases' mesh is coarse, but 2×2×4 k-points changed 15 polarisations by 0.3% at most.", "Another quasi-random arrangement of the dopants changed 48 uniform barriers by 11% on average, and 37 meV per formula unit at most."], "doubts": ["Some of these results are doubtful; see the notes after them."], "starting_state": {"r²SCAN+rVV10": {"a_b_c_A": [5.139, 4.926, 5.125], "angles_deg": [90.2, 90.3, 90.0], "volume_per_cation_site_A3": 32.43, "by_element": {"Ga": {"coordination": 5.3, "bond_A": 1.968, "bader_charge_e": 2.02}, "Hf": {"coordination": 6.7, "bond_A": 2.115, "bader_charge_e": 2.72}, "Zr": {"coordination": 6.6, "bond_A": 2.123, "bader_charge_e": 2.68}, "O": {"coordination": 3.4, "bond_A": 2.109, "bader_charge_e": -1.35}}, "mean_anion_shifts_from_fluorite_A": {"tetragonal_along_a": 0.331, "polar_along_c": 0.262, "antipolar_along_c": 0.263}, "mean_stress_in_the_plane_GPa": -9.5}, "gap_eV": {"r²SCAN+rVV10": 4.14, "HSE06": 5.27}}, "uniform_reversal": {"by the tetragonal structure": {"motion": "The threefold oxygens go back through their fluorite sites, and the same layers end polar.", "barrier_meV_per_formula_unit": {"r²SCAN+rVV10": 56.7, "r²SCAN": 54.4, "PBEsol": 52.0, "HSE06": 51.7}, "polarisation_uC_per_cm2": {"r²SCAN+rVV10": 52.4, "r²SCAN": 50.9, "LDA": 53.7}, "steepest_slope_as_a_field_there_and_back_MV_per_cm": {"r²SCAN+rVV10": [9.4, 6.0], "r²SCAN": [8.1, 5.4], "PBEsol": [8.6, 5.6], "LDA": [11.1, 7.2]}, "reversed_state's_energy_meV_per_formula_unit": {"r²SCAN+rVV10": 38.9, "r²SCAN": 38.5, "PBEsol": 36.5, "LDA": 40.0}, "r²SCAN+rVV10": {"tetragonal_minimum": "yes", "anions'_mean_travel_against_the_cations_A": 0.528, "effective_charge_of_an_anion_over_that_travel_e": -2.04, "images": {"charge_switched_uC_per_cm2": [0.0, 6.5, 13.4, 20.2, 25.6, 36.8, 47.6, 61.8, 73.6, 84.3, 92.2, 99.3, 104.8], "energy_meV_per_formula_unit": [0.0, 5.0, 15.7, 24.3, 26.9, 19.3, 12.5, 25.6, 47.4, 57.0, 52.2, 43.6, 38.9], "largest_force_left_eV_per_A": 0.03}}, "top": {"r²SCAN+rVV10": {"a_b_c_A": [5.139, 4.926, 5.131], "angles_deg": [89.9, 89.7, 90.0], "volume_per_cation_site_A3": 32.47, "by_element": {"Ga": {"coordination": 5.1, "bond_A": 1.973, "bader_charge_e": 2.03}, "Hf": {"coordination": 6.5, "bond_A": 2.109, "bader_charge_e": 2.73}, "Zr": {"coordination": 6.4, "bond_A": 2.114, "bader_charge_e": 2.68}, "O": {"coordination": 3.3, "bond_A": 2.104, "bader_charge_e": -1.35}}, "mean_anion_shifts_from_fluorite_A": {"tetragonal_along_a": 0.301, "polar_along_c": -0.157, "antipolar_along_c": -0.143}, "mean_stress_in_the_plane_GPa": -10.7}, "gap_eV": {"r²SCAN+rVV10": 4.1, "HSE06": 5.23}}}, "with the layers changing roles": {"motion": "The spacer layers turn polar as the polar ones turn into spacers. Halfway is the Pbcn structure, or the tetragonal one where the antipolar shift vanishes.", "barrier_meV_per_formula_unit": {"r²SCAN+rVV10": 51.2, "r²SCAN": 49.6, "PBEsol": 48.4, "LDA": 46.8, "HSE06": 47.0}, "polarisation_uC_per_cm2": {"r²SCAN+rVV10": 51.4, "r²SCAN": 49.9, "PBEsol": 52.1, "LDA": 53.0}, "steepest_slope_as_a_field_there_and_back_MV_per_cm": {"r²SCAN+rVV10": [9.0, 7.0], "r²SCAN": [8.7, 6.7], "PBEsol": [8.7, 6.6], "LDA": [8.2, 5.8]}, "reversed_state's_energy_meV_per_formula_unit": {"r²SCAN+rVV10": 29.2, "r²SCAN": 27.8, "PBEsol": 27.9, "LDA": 31.2}, "antipolar_shift_near_halfway_A": {"r²SCAN+rVV10": 0.02, "r²SCAN": 0.02, "PBEsol": 0.02, "LDA": 0.02}, "r²SCAN+rVV10": {"anions'_mean_travel_against_the_cations_A": 0.52, "effective_charge_of_an_anion_over_that_travel_e": -2.03, "images": {"charge_switched_uC_per_cm2": [0.0, 9.5, 17.7, 24.7, 33.1, 40.2, 44.9, 50.7, 58.9, 68.9, 79.0, 91.9, 102.9], "energy_meV_per_formula_unit": [0.0, 9.9, 24.5, 32.3, 32.3, 28.6, 26.6, 26.5, 32.5, 44.7, 51.3, 40.9, 29.2], "largest_force_left_eV_per_A": 0.03}}, "top": {"r²SCAN+rVV10": {"a_b_c_A": [5.139, 4.926, 5.126], "angles_deg": [89.8, 88.9, 90.0], "volume_per_cation_site_A3": 32.43, "by_element": {"Ga": {"coordination": 4.9, "bond_A": 1.948, "bader_charge_e": 2.02}, "Hf": {"coordination": 6.5, "bond_A": 2.108, "bader_charge_e": 2.73}, "Zr": {"coordination": 6.4, "bond_A": 2.119, "bader_charge_e": 2.69}, "O": {"coordination": 3.2, "bond_A": 2.103, "bader_charge_e": -1.35}}, "mean_anion_shifts_from_fluorite_A": {"tetragonal_along_a": 0.293, "polar_along_c": -0.129, "antipolar_along_c": 0.123}, "mean_stress_in_the_plane_GPa": -10.5}, "gap_eV": {"r²SCAN+rVV10": 4.06, "HSE06": 5.18}}}, "across the cation planes": {"motion": "The threefold oxygens go on through a plane of cations, by the Pbcm structure. That moves charge the opposite way to the other two routes.", "barrier_meV_per_formula_unit": {"r²SCAN+rVV10": 121.6, "r²SCAN": 132.9, "PBEsol": 121.7, "LDA": 120.2, "HSE06": 146.0}, "polarisation_uC_per_cm2": {"r²SCAN+rVV10": 69.7, "r²SCAN": 70.4, "PBEsol": 69.4, "LDA": 70.8}, "steepest_slope_as_a_field_there_and_back_MV_per_cm": {"r²SCAN+rVV10": [14.6, 13.0], "r²SCAN": [15.5, 13.8], "PBEsol": [14.8, 13.7], "LDA": [15.6, 14.9]}, "reversed_state's_energy_meV_per_formula_unit": {"r²SCAN+rVV10": 9.5, "r²SCAN": 9.1, "PBEsol": 8.2, "LDA": 9.2}, "r²SCAN+rVV10": {"anions'_mean_travel_against_the_cations_A": 0.73, "effective_charge_of_an_anion_over_that_travel_e": -1.97, "images": {"charge_switched_uC_per_cm2": [0.0, 7.0, 17.7, 32.2, 51.4, 75.1, 91.8, 107.2, 121.0, 132.1, 139.5], "energy_meV_per_formula_unit": [0.0, 7.2, 36.5, 72.2, 107.3, 121.5, 110.6, 79.5, 44.0, 17.6, 9.5], "largest_force_left_eV_per_A": 0.05}}, "top": {"r²SCAN+rVV10": {"a_b_c_A": [5.139, 4.926, 5.078], "angles_deg": [89.9, 89.8, 90.0], "volume_per_cation_site_A3": 32.14, "by_element": {"Ga": {"coordination": 5.1, "bond_A": 1.967, "bader_charge_e": 2.0}, "Hf": {"coordination": 6.3, "bond_A": 2.109, "bader_charge_e": 2.71}, "Zr": {"coordination": 6.2, "bond_A": 2.119, "bader_charge_e": 2.67}, "O": {"coordination": 3.1, "bond_A": 2.092, "bader_charge_e": -1.34}}, "mean_anion_shifts_from_fluorite_A": {"tetragonal_along_a": 0.375, "polar_along_c": 0.649, "antipolar_along_c": 0.647}, "mean_stress_in_the_plane_GPa": -5.4}, "gap_eV": {"r²SCAN+rVV10": 3.78, "HSE06": 4.93}}}}, "easiest_uniform_route": {"r²SCAN+rVV10": "with the layers changing roles", "r²SCAN": "with the layers changing roles", "PBEsol": "with the layers changing roles", "LDA": "with the layers changing roles", "HSE06": "with the layers changing roles"}, "lowest_free_path_found": {"search": "PET-MAD relaxed 14 paths, towards 3 reversed states. The one that was kept, by its r²SCAN+rVV10 top, began as the route across the cation planes, taken by single rows of oxygen. It has 6 high summits in PET-MAD, of which r²SCAN+rVV10 refined 1.", "barrier_meV_per_formula_unit": {"r²SCAN+rVV10": 31.7, "r²SCAN": 33.2, "PBEsol": 30.1, "LDA": 31.8, "HSE06": 36.1}, "PET-MAD": {"deepest_well_on_the_way_under_both_polar_states_meV_per_formula_unit": 40}, "r²SCAN+rVV10": {"barrier_eV_per_cell": 1.01, "barrier_over_the_lowest_uniform_one": 0.62, "rows_of_oxygen_at_the_top": {"under a fifth of the way": 0, "on their way": 1, "over four fifths of the way": 7}}, "top": {"r²SCAN+rVV10": {"a_b_c_A": [5.139, 4.926, 5.126], "angles_deg": [90.7, 90.5, 90.0], "volume_per_cation_site_A3": 32.44, "by_element": {"Ga": {"coordination": 5.0, "bond_A": 1.968, "bader_charge_e": 2.01}, "Hf": {"coordination": 6.7, "bond_A": 2.113, "bader_charge_e": 2.72}, "Zr": {"coordination": 6.6, "bond_A": 2.123, "bader_charge_e": 2.68}, "O": {"coordination": 3.3, "bond_A": 2.106, "bader_charge_e": -1.35}}, "mean_anion_shifts_from_fluorite_A": {"tetragonal_along_a": 0.291, "polar_along_c": 0.919, "antipolar_along_c": 0.91}, "mean_stress_in_the_plane_GPa": -8.5}, "gap_eV": {"r²SCAN+rVV10": 4.03, "HSE06": 5.17}}}, "changes": {"from": "Hf0.5Zr0.5O2 with Ga on 6.25% of the cation sites and compensating vacancies on 1.56% of the O sites, as a (001) film at 0% biaxial strain", "the barrier to uniform reversal by the tetragonal structure, in meV per formula unit": {"r²SCAN+rVV10": 11.3, "r²SCAN": 10.3, "PBEsol": 9.1, "HSE06": 10.7, "methods_agree_on_the_sign": "yes"}, "the barrier to uniform reversal with the layers changing roles, in meV per formula unit": {"r²SCAN+rVV10": 9.4, "LDA": 5.2, "HSE06": 8.6, "methods_agree_on_the_sign": "yes among these, but there is no value in r²SCAN and PBEsol", "note": "The other case's record lists a doubt on this."}, "the barrier to uniform reversal across the cation planes, in meV per formula unit": {"r²SCAN+rVV10": -22.1, "r²SCAN": -25.3, "PBEsol": -22.3, "LDA": -18.9, "HSE06": -28.1, "methods_agree_on_the_sign": "yes"}, "the barrier on the lowest free path found, in meV per formula unit": {"r²SCAN+rVV10": 2.8, "r²SCAN": 6.7, "PBEsol": 2.3, "LDA": 2.2, "HSE06": 10.9, "methods_agree_on_the_sign": "yes", "note": "The two paths lead to different reversed states, by different routes, which the methods can rank differently."}, "the polarisation that reverses by the tetragonal structure, in μC/cm²": {"r²SCAN+rVV10": 7.4, "r²SCAN": 8.2, "PBEsol": 6.9, "LDA": 5.6, "methods_agree_on_the_sign": "yes"}, "the polarisation that reverses across the cation planes, in μC/cm²": {"r²SCAN+rVV10": -1.4, "r²SCAN": -2.1, "PBEsol": -1.0, "LDA": 0.4, "methods_agree_on_the_sign": "no"}}, "r²SCAN+rVV10_structure_at_the_top_with_the_layers_changing_roles": {"cell_A": [[10.277, 0.0, 0.0], [0.0, 9.853, 0.0], [0.194, 0.04, 10.25]], "fractional_positions": {"Ga": "0.9974 0.9998 0.0184; 0.2257 0.5058 0.2755", "Hf": "0.0112 0.9911 0.5301; 0.9914 0.2459 0.7808; 0.0140 0.4884 0.5238; 0.9954 0.7571 0.2675; 0.2634 0.2643 0.5236; 0.2604 0.7460 0.5140; 0.4939 0.2554 0.2802; 0.4886 0.2590 0.7857; 0.5106 0.4960 0.0328; 0.5144 0.4919 0.5289; 0.4908 0.7471 0.2751; 0.7372 0.9958 0.7760; 0.7591 0.2519 0.0297; 0.7632 0.2531 0.5281; 0.7583 0.7585 0.0302", "Zr": "0.9976 0.2460 0.2662; 0.0058 0.5014 0.0240; 0.9792 0.7491 0.7666; 0.2410 0.0069 0.2724; 0.2584 0.0178 0.7560; 0.2584 0.2719 0.0395; 0.2431 0.4999 0.7732; 0.2584 0.7507 0.0294; 0.5027 0.9948 0.0301; 0.5074 0.9929 0.5244; 0.4865 0.7533 0.7762; 0.7440 0.9980 0.2760; 0.7485 0.4970 0.2760; 0.7403 0.4918 0.7771; 0.7568 0.7533 0.5214", "O": "0.1560 0.1322 0.1411; 0.0829 0.1055 0.3771; 0.1636 0.1092 0.6109; 0.0850 0.0801 0.8698; 0.1046 0.3797 0.1498; 0.1547 0.3709 0.3976; 0.1107 0.3592 0.6522; 0.1396 0.3697 0.8999; 0.1593 0.6192 0.1387; 0.0829 0.6115 0.3762; 0.1603 0.6063 0.6220; 0.0957 0.6411 0.8872; 0.1007 0.8750 0.1119; 0.1458 0.8621 0.3903; 0.1116 0.8667 0.6636; 0.4081 0.1478 0.1295; 0.3405 0.1331 0.3847; 0.4080 0.1322 0.6421; 0.3290 0.1567 0.8801; 0.3552 0.4026 0.1641; 0.4077 0.3704 0.4144; 0.3615 0.3829 0.6551; 0.3920 0.3949 0.9049; 0.4162 0.6547 0.1131; 0.3360 0.6260 0.3689; 0.4102 0.6359 0.6265; 0.3341 0.6453 0.8738; 0.3534 0.8895 0.1475; 0.3953 0.8756 0.3959; 0.3572 0.8793 0.6387; 0.3730 0.8924 0.8935; 0.6569 0.1071 0.1259; 0.5874 0.1105 0.3784; 0.6651 0.1034 0.6233; 0.5782 0.1016 0.8728; 0.6089 0.3626 0.1510; 0.6520 0.3652 0.4012; 0.6099 0.3581 0.6517; 0.6402 0.3584 0.9029; 0.6612 0.6073 0.1250; 0.5892 0.6086 0.3778; 0.6651 0.6033 0.6240; 0.5812 0.6017 0.8703; 0.6042 0.8629 0.1479; 0.6427 0.8647 0.3974; 0.6064 0.8618 0.6487; 0.6381 0.8600 0.8996; 0.9097 0.1287 0.1193; 0.8367 0.1436 0.3744; 0.9153 0.1358 0.6293; 0.8291 0.1443 0.8714; 0.8585 0.3777 0.1489; 0.9006 0.3841 0.3983; 0.8624 0.3789 0.6522; 0.8937 0.3831 0.9006; 0.9074 0.6368 0.1287; 0.8383 0.6471 0.3694; 0.9095 0.6341 0.6233; 0.8353 0.6370 0.8798; 0.8524 0.8755 0.1570; 0.8981 0.8864 0.4000; 0.8556 0.8817 0.6490; 0.8976 0.8859 0.9042"}}, "notes_on_the_results": {"doubts": ["In PET-MAD the free path passes through a structure 40 meV per formula unit below both polar states. The barrier that is given counts from the start, and the climb out of that structure is larger."]}, "run_times": ["tighter r²SCAN+rVV10 relaxations of the phases in our DFT code, 6 runs (95 atoms): 56 to 259 s each on 8 vCPUs (AMD EPYC, Intel Xeon).", "one route's r²SCAN+rVV10 relaxations and elastic bands in our DFT code, with starts and steps from PET-MAD, 3 runs (95 atoms): 773 to 2,451 s each on 8 vCPUs (AMD EPYC, Intel Xeon).", "a search for paths with PET-MAD, and its r²SCAN+rVV10 saddles in our DFT code, 2 runs (95 atoms): 1,861 to 2,738 s each on 16 vCPUs (Intel Xeon).", "r²SCAN+rVV10 single points in our DFT code, with a search for lower electronic states and Bader charges (95 atoms): 3,328 s on 8 vCPUs (Intel Xeon).", "the phases, bands and saddle relaxed again in r²SCAN, in our DFT code, with steps from PET-MAD (95 atoms): 2,425 s on 8 vCPUs (Intel Xeon).", "tighter r²SCAN relaxations of the phases in our DFT code (95 atoms): 293 s on 8 vCPUs (AMD EPYC).", "r²SCAN single points in our DFT code, with a search for lower electronic states (95 atoms): 1,111 s on 8 vCPUs (AMD EPYC).", "the phases, bands and saddle relaxed again in PBEsol, in our DFT code, with steps from PET-MAD (95 atoms): 1,555 s on 8 vCPUs (Intel Xeon).", "tighter PBEsol relaxations of the phases in our DFT code (95 atoms): 193 s on 8 vCPUs (AMD EPYC).", "PBEsol single points in our DFT code, with a search for lower electronic states (95 atoms): 165 s on 8 vCPUs (AMD EPYC).", "the phases, bands and saddle relaxed again in LDA, in our DFT code, with steps from PET-MAD (95 atoms): 3,446 s on 8 vCPUs (Intel Xeon).", "tighter LDA relaxations of the phases in our DFT code (95 atoms): 337 s on 8 vCPUs (Intel Xeon).", "LDA single points in our DFT code, with a search for lower electronic states (95 atoms): 279 s on 8 vCPUs (Intel Xeon).", "HSE06 single points in our DFT code, with a search for lower electronic states (95 atoms): 73 s on one H100.", "r²SCAN+rVV10 single points in our DFT code, with a search for lower electronic states and Berry phases (95 atoms): 1,828 s on 8 vCPUs (AMD EPYC).", "r²SCAN single points in our DFT code, with a search for lower electronic states and Berry phases (95 atoms): 2,816 s on 8 vCPUs (Intel Xeon).", "PBEsol single points in our DFT code, with a search for lower electronic states and Berry phases (95 atoms): 666 s on 8 vCPUs (AMD EPYC).", "LDA single points in our DFT code, with a search for lower electronic states and Berry phases (95 atoms): 1,203 s on 8 vCPUs (Intel Xeon)."]}